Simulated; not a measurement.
{"formula": "BaMg9In3", "space_group": "C2/m", "property": "Bader charges", "method": {"name": "r²SCAN, with Bader's analysis of the density", "program": "our DFT code", "known_error": "In our tests on over 100 crystals, our DFT code's and VASP's mean charges of an element differed by 0.01 e in the median, and by about 0.3 e at most, in perchlorates, where our DFT code's match a calculation with all the electrons."}, "notes": ["Sites are numbered by element in the order of the structure's list, and are given only where an element's atoms differ by 0.05 e or more.", "A Bader charge is not an oxidation state: in a salt it's usually smaller, and in an alloy it also counts how the atoms share the space.", "Our own script averages the atoms' charges, and gives any maximum of the density on a bond between two like atoms of a non-metal or metalloid to those atoms.", "Electrons between the atoms, as in an electride, count as an atom's unless the density has a maximum there."], "values": {"mean_charges_e": {"Ba": 1.03, "Mg": 0.91, "In": -2.82}, "charges_of_unlike_sites_e": {"Mg1": 0.61, "Mg2": 0.96, "Mg3": 0.94, "In1": -3.99, "In2": -2.23}, "mean_basin_volumes_Å3": {"Ba": 30.6, "Mg": 14.2, "In": 52.3}, "electrons_outside_the_atoms_per_formula_unit": 0.78}, "structure": {"cell": {"a": 6.059, "b": 14.612, "c": 7.93, "beta": 112.51}, "sites": [["Ba", "2a", 0, 0, 0], ["Mg", "2c", 0, 0, 0.5], ["Mg", "8j", 0.1091, 0.3894, 0.2193], ["Mg", "8j", 0.1726, 0.1784, 0.3563], ["In", "2d", 0, 0.5, 0.5], ["In", "4e", 0.25, 0.25, 0]], "relaxed_in": "r²SCAN", "starting_structure": "a calculated one from the Alexandria database"}, "ground_state": {"method": "r²SCAN", "program": "our DFT code", "energy_above_hull_meV_per_atom": 31, "magnetic_order": "none"}, "notes_on_the_results": {"notes": ["The density has maxima away from the nuclei, whose 0.78 electrons per formula unit belong to no atom.", "The basins leave out 3% of the cell, where the density is under 0.001 electrons per bohr³ or belongs to no atom."]}, "run_times": {"this_property": ["Our DFT code, r²SCAN single point with Bader charges (13 atoms, 375 k-points): 36 s on 16 vCPUs (AMD EPYC)."]}}